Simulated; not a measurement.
{"formula": "Hf2ZrNi3PdAs4", "space_group": "Pm", "property": "Bader charges", "method": {"name": "r²SCAN, with Bader's analysis of the density", "program": "our DFT code", "known_error": "In our tests on over 100 crystals, our DFT code's and VASP's mean charges of an element differed by 0.01 e in the median, and by about 0.3 e at most, in perchlorates, where our DFT code's match a calculation with all the electrons."}, "notes": ["Sites are numbered by element in the order of the structure's list, and are given only where an element's atoms differ by 0.05 e or more.", "A Bader charge is not an oxidation state: in a salt it's usually smaller, and in an alloy it also counts how the atoms share the space.", "Our own script averages the atoms' charges, and gives any maximum of the density on a bond between two like atoms of a non-metal or metalloid to those atoms.", "Electrons between the atoms, as in an electride, count as an atom's unless the density has a maximum there.", "The values leave out spin–orbit coupling."], "values": {"mean_charges_e": {"Hf": 1.69, "Zr": 1.61, "Ni": -0.23, "Pd": -0.44, "As": -0.97}, "charges_of_unlike_sites_e": {"Hf1": 1.64, "Hf2": 1.74, "Ni1": -0.2, "Ni2": -0.24, "Ni3": -0.25, "As1": -0.77, "As2": -0.94, "As3": -1.15, "As4": -1.02}, "mean_basin_volumes_Å3": {"Hf": 13.5, "Zr": 13.9, "Ni": 13.1, "Pd": 18.9, "As": 20.8}}, "structure": {"cell": {"a": 6.543, "b": 3.811, "c": 7.308, "beta": 90.14}, "sites": [["Hf", "1a", 0, 0, 0], ["Hf", "1b", 0.0614, 0.5, 0.3815], ["Zr", "1a", 0.5133, 0, 0.8724], ["Ni", "1a", 0.9116, 0, 0.6301], ["Ni", "1b", 0.1542, 0.5, 0.7484], ["Ni", "1b", 0.703, 0.5, 0.1284], ["Pd", "1a", 0.3922, 0, 0.2604], ["As", "1a", 0.2827, 0, 0.5825], ["As", "1a", 0.7763, 0, 0.3195], ["As", "1b", 0.2912, 0.5, 0.0543], ["As", "1b", 0.789, 0.5, 0.7919]], "relaxed_in": "r²SCAN", "starting_structure": "a calculated one from the Open Quantum Materials Database"}, "ground_state": {"method": "r²SCAN", "program": "our DFT code", "energy_above_hull_meV_per_atom": 28, "magnetic_order": "none"}, "run_times": {"this_property": ["Our DFT code, r²SCAN single point with Bader charges (11 atoms, 480 k-points): 64 s on 16 vCPUs (Intel Xeon)."]}}